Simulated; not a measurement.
{"formula": "YSc2Ir", "space_group": "Pnma", "property": "a calculation that gave no result", "of": {"calculation": "magnetocrystalline anisotropy", "settings": {"functional": "r2SCAN", "self-consistent": false}}, "method": {"name": "magnetocrystalline anisotropy, for the crystal as relaxed in r²SCAN", "program": "dft"}, "caution": "The crystal's structure or ground state is in some doubt; see the notes after the results.", "structure": {"cell": {"a": 7.091, "b": 8.65, "c": 6.057}, "sites": [["Y", "4c", 0.0329, 0.25, 0.1189], ["Sc", "8d", 0.1715, 0.0623, 0.6627], ["Ir", "4c", 0.3839, 0.25, 0.9318]], "relaxed_in": "r²SCAN", "starting_structure": "a calculated one from the Alexandria database"}, "ground_state": {"method": "r²SCAN", "program": "dft", "energy_above_hull_meV_per_atom": 48, "magnetic_order": "ferromagnetic", "kind_of_order_is_decided_in_this_method": false}, "notes_on_the_results": {"notes": ["The anisotropy is not settled, since the spins' response to spin–orbit coupling could not be solved.", "The remaining notes are on the crystal's structure and ground state.", "DFT often gives a metal weak moments that the real one lacks, so this one's may not be real."]}, "run_times": {"this_calculation": ["r²SCAN single point with force-theorem magnetic anisotropy, stopped by an error (16 atoms, 108 k-points, spin-polarised): 2.1 min on 16 vCPUs (Intel Xeon)."]}}